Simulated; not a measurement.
{"formula": "C7H5ClN2O", "space_group": "P2_1/c", "property": "orbital make-up of the electronic states", "method": {"name": "r²SCAN+rVV10, with Löwdin's projections of the states", "program": "our DFT code", "known_error": "In our tests on 61 crystals, our DFT code and VASP agreed within 0.05 eV on a centre and 1 point on a share nine times in ten, but another choice of orbitals often changes a share by 10 to 60% of itself, and typically moves a centre by 0.1 eV, or by 0.3 for an early metal's d and 0.7 for a metal's p."}, "notes": ["Our DFT code projects the states on free atoms' orbitals, made orthogonal by Löwdin's method, and our own script averages over energy, so counts and shares are approximate.", "A shell's centre is the mean energy of the middle 80% of its filled states, over all its element's atoms, and its marks are the means around their 10% and 90% points. Its count includes its share of the bonds, so a formally empty shell has one too.", "Energies are from the valence-band top, and states are counted down to −12 eV. A shell may have gaps between its marks, so its centre is a mean and needn't be a level. Weight in a distant band can pull a mark far out, and the centre too.", "The shares of the highest filled and the lowest empty state are means over any states that are degenerate with them. Those within 0.3 eV can differ, since a flatter band nearby can outweigh that state.", "The rest of the states lies in shells that aren't named, such as most elements' outer s, or in no orbital, as between the atoms.", "The remaining notes are on the crystal's structure and ground state.", "In a crystal of molecules, the gap in r²SCAN+rVV10 was typically 35 to 45% narrower than by G₀W₀ in our tests."], "caution": "Some of these results are doubtful; see the notes after them.", "structure": {"cell": {"a": 9.281, "b": 3.67, "c": 19.954, "beta": 105.68}, "sites": [["C", "4e", 0.061, 0.182, 0.1186], ["C", "4e", 0.1005, 0.4351, 0.6877], ["C", "4e", 0.1675, 0.14, 0.0831], ["C", "4e", 0.2414, 0.5849, 0.7167], ["C", "4e", 0.294, 0.1301, 0.0065], ["C", "4e", 0.3083, 0.5145, 0.6115], ["C", "4e", 0.3484, 0.6317, 0.6803], ["H", "4e", 0.0474, 0.7001, 0.9055], ["H", "4e", 0.0219, 0.0918, 0.2187], ["H", "4e", 0.2419, 0.172, 0.4083], ["H", "4e", 0.4219, 0.1381, 0.9382], ["H", "4e", 0.4562, 0.7543, 0.7039], ["O", "4e", 0.1589, 0.2352, 0.0152], ["N", "4e", 0.3157, 0.1795, 0.9441], ["N", "4e", 0.3862, 0.5195, 0.5613], ["Cl", "4e", 0.2861, 0.7261, 0.8035]], "relaxed_in": "r²SCAN+rVV10", "starting_structure": "a measured one from the Crystallography Open Database"}, "values": {"filled_shells": {"C 2p": {"electrons_per_atom": 2.6, "centre_eV": -5.74, "lower_mark_eV": -10.4, "upper_mark_eV": -1.3}, "H 1s": {"electrons_per_atom": 0.6, "centre_eV": -7.32, "lower_mark_eV": -11.0, "upper_mark_eV": -4.3}, "O 2p": {"electrons_per_atom": 4.3, "centre_eV": -6.42, "lower_mark_eV": -10.8, "upper_mark_eV": -3.2}, "N 2p": {"electrons_per_atom": 3.9, "centre_eV": -5.4, "lower_mark_eV": -10.4, "upper_mark_eV": -1.4}, "Cl 3p": {"electrons_per_atom": 5.1, "centre_eV": -3.85, "lower_mark_eV": -7.1, "upper_mark_eV": -2.1}}, "shares_within_0.3_eV_of_the_valence_band_top_percent": {"C 2p": 60, "N 2p": 35, "Cl 3p": 2, "O 2p": 1, "the rest": 1}, "shares_within_0.3_eV_of_the_conduction_band_bottom_percent": {"C 2p": 85, "N 2p": 4, "H 1s": 1, "Cl 3p": 1, "the rest": 8}, "shares_of_the_highest_filled_state_percent": {"C 2p": 60, "N 2p": 36, "Cl 3p": 2, "O 2p": 1, "the rest": 1}, "shares_of_the_lowest_empty_state_percent": {"C 2p": 79, "N 2p": 5, "H 1s": 3, "Cl 3p": 2, "O 2p": 1, "the rest": 10}}, "ground_state": {"method": "r²SCAN+rVV10", "program": "our DFT code", "energy_above_hull_meV_per_atom": 281, "magnetic_order": "none"}, "notes_on_the_results": {"notes": ["What a shell has below the lowest energy that is counted, as in the 2s bands of N, O and F, is left out, so its count can be short. That limit may run through a band here, so the marks and centres of C 2p, H 1s, O 2p and N 2p may depend on it."]}, "run_times": {"this_property": ["Our DFT code, r²SCAN+rVV10 single point with density of states (64 atoms, 63 k-points, 270-point k-mesh for the density of states): 1.7 min on 16 vCPUs (AMD EPYC)."]}}